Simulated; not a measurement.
{"formula": "LaAl2", "space_group": "Fd-3m", "property": "dilute substitutional solute", "of": {"solute": "Si"}, "method": {"name": "r²SCAN supercell, relaxed in a fixed cell and corrected for its strain", "program": "our DFT code", "known_error": "In pure non-magnetic metals, plain r²SCAN missed 22 measured heats of solution by 0.13 eV on average and up to 0.5, 32 changes of volume by 0.6 Å³ and up to 3.8, with transition metals' the worst, and 18 bindings with a vacancy by 0.07 eV and up to 0.2, and all three heats at saturation were 0.3 to 0.7 eV too high; no compound was checked."}, "notes": ["One atom of Si took the place of one of Al or La in a supercell of 48 atoms that repeats every 11.5 Å, and the atoms were relaxed in the fixed cell. Each of two unlike sites was calculated."], "caution": "The crystal's structure or ground state is in some doubt; see the notes after the results.", "values": {"replaces": "Al", "heat_of_solution_from_its_element_eV": -0.59, "chemical_potential_of_the_replaced_atom_for_that_heat_from_its_element_eV": -0.69, "heat_of_solution_at_saturation_eV": 0.71, "change_of_volume_Å3_per_solute_atom": -4.3, "strongest_binding_with_a_neighbouring_vacancy_that_is_not_rare_at_that_chemical_potential_eV": 0.1, "that_vacancy_is_of": "Al"}, "structure": {"origin_choice": 2, "cell": {"a": 8.134}, "sites": [["La", "8a", 0.125, 0.125, 0.125], ["Al", "16d", 0.5, 0.5, 0.5]], "relaxed_in": "r²SCAN", "starting_structure": "a calculated one from the Materials Project"}, "ground_state": {"method": "r²SCAN", "program": "our DFT code", "energy_above_hull_meV_per_atom": 0, "magnetic_order": "none"}, "notes_on_the_results": {"notes": ["Its heat of solution on Al is −0.59 eV, counted from Si (space group Fd-3m), so dissolving it gives off heat. That is for the growth of the host that favours the solute most, with a chemical potential, counted from the element at 0 K, of −0.69 eV for Al, in equilibrium with solid LaAl from the Materials Project. The heat would be 1.09 eV on La, in the growth that favours each. So those differences needn't be site preferences. The Si prefers the site of Al to that of La by 2.47 eV where the host is grown poorest in Al, and the site of Al to that of La by 1.29 eV where it is poorest in La. At saturation the heat on Al is 0.71 eV, with chemical potentials, counted from the elements at 0 K, of −0.91 eV for Si and −0.30 eV for Al, in equilibrium with solid LaAlSi from the Materials Project. The higher the heat at saturation, the less dissolves.", "With the Si on Al, relaxing moves the nearest atoms: 6 Al by 0.02 Å outwards; 6 La by 0.05 Å inwards. The Si stays on the site, and as nearest neighbours has 6 Al at 2.89 Å and 6 La at 3.32 Å. By the cell's stress and the host's bulk modulus, each atom of Si would shrink the crystal by 4.3 Å³, or 19% of a mean atom's volume. This state has no moments, and no run started with one on the solute.", "On La the Si would change the volume by −2.0 Å³, ends 1.12 Å off the site, and has 3 Al at 2.55 Å.", "Its binding energy with a vacancy of Al at 2.88 Å is 0.10 eV, so they attract. There the Si, which is on Al, moves 0.05 Å away from the empty site. With other neighbours it is 0.13 eV for La at 3.37 Å. Each is counted from the solute and the vacancy in cells of their own, with every cell corrected for its strain. A lone vacancy takes 1.15 eV on Al and 1.97 eV on La, in the growth for which the heat of solution is given. A kind that takes over 0.3 eV more than the cheapest is rare, and its binding doesn't count.", "No site between the atoms was calculated. Each cell was relaxed again after the Si, or a lone vacancy's neighbour, had been pushed 0.3 Å off its place, so that no symmetry could hold it. That lowered the cell's energy by 0.86 eV for the lone Si on La, and the results above are for that form. A lower form may still have been missed. Zero-point motion and the entropy of vibrations are left out.", "The remaining notes are on the crystal's structure and ground state.", "Only estimates put some other structures of this formula higher, so one may still be lower. They rest partly on a stored DFT result in VASP's r²SCAN, shifted by a fit to the scale of our DFT code's r²SCAN, and partly on a structure that a learned potential relaxed, and DFT didn't."]}, "run_times": {"this_property": ["Choice of a supercell: 3 s on 16 vCPUs (AMD EPYC).", "Our DFT code, r²SCAN single point, 3 runs (6 atoms, 10×10×10 k-mesh): 8 to 9 s each on 4 vCPUs (AMD EPYC), summing to 25 s.", "Our DFT code, r²SCAN single point, 7 runs (5×5×5 k-mesh): from 22 s to 2.3 min (both of those: 48 atoms) on 16 vCPUs (AMD EPYC), summing to 6.7 min.", "Our DFT code, r²SCAN relaxation in a fixed cell, 19 runs (16 k-points): from 10 s (48 atoms, 3 steps) to 43 s (48 atoms, 5 steps) on 16 vCPUs (AMD EPYC), summing to 7.7 min.", "Together these used 3.9 vCPU-hours.", "Its runs, timed or not, include those on the perfect crystal, but not any shared ones behind its elements' energies and its competing phases."]}}